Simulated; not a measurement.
{"formula": "Ba3SbN", "space_group": "P6_3/mmc", "property": "spin–orbit splittings at the band edges", "method": {"name": "r²SCAN with spin–orbit coupling", "program": "dft", "known_error": "In our tests on 11 semiconductors with no atom heavier than tellurium, r²SCAN's split-off energies were typically 5% under the measured ones (in Carrier and Wei, arXiv:cond-mat/0403409), while its gaps are usually too narrow, and its spin splittings have had only one test against measurement (Sakano et al., arXiv:1205.3005)."}, "notes": ["The bands, and so the gap, were made self-consistent with spin–orbit coupling, with no atom moved.", "The crystal has an inversion, which with time reversal keeps every level twofold, so no band's spins are split.", "The remaining notes are on the crystal's structure and ground state.", "Without spin–orbit coupling, a narrow gap in r²SCAN+rVV10 of a compound of Sb, Te, Hg or Tl can be too wide as well as too narrow."], "caution": "The crystal's structure or ground state is in some doubt; see the notes after the results.", "values": {"r²SCAN_gap_without_the_coupling_eV": 1.07, "r²SCAN_gap_with_the_coupling_eV": 0.98, "valence_top_at": "Γ", "conduction_bottom_at": "Γ", "valence_split_off_energy_eV": 0.44, "valence_spin_splitting_meV": 0, "valence_spin_splitting_coefficient_α_eV_Å": 0, "conduction_spin_splitting_meV": 0, "conduction_spin_splitting_coefficient_α_eV_Å": 0}, "structure": {"cell": {"a": 7.529, "c": 6.626}, "sites": [["Ba", "6h", 0.8396, 0.6792, 0.25], ["Sb", "2c", "1/3", "2/3", 0.25], ["N", "2a", 0, 0, 0]], "relaxed_in": "r²SCAN+rVV10", "starting_structure": "a calculated one from the Materials Project"}, "ground_state": {"method": "r²SCAN+rVV10", "program": "dft", "energy_above_hull_meV_per_atom": 0, "magnetic_order": "none"}, "notes_on_the_results": {"notes": ["Without the coupling, the valence edge at Γ has three levels within 220 meV. With it, the second pair of levels there lies 135 meV lower than the first, and the third 541 meV lower. That fits one threefold level which the crystal field has split, with a split-off energy of 445 meV, though the levels' orbitals weren't examined.", "Without the coupling, the conduction edge isn't a threefold level that lies clear of the other bands, so it gets no split-off energy.", "The remaining notes are on the crystal's structure and ground state.", "Learned potentials relaxed some other structures of this formula and put them higher, and DFT didn't calculate them, so one may still be lower."]}, "run_times": {"this_property": ["r²SCAN single point, 2 runs (10 atoms): 5 s (36 k-points) and 8 s (150 k-points) on 4 vCPUs (AMD EPYC).", "r²SCAN single point with band energies, 2 runs (10 atoms, 36 k-points): 3 s (bands at 3 k-points) and 12 s (bands at 40 k-points) on 4 vCPUs (AMD EPYC).", "r²SCAN+SOC single point with band energies (10 atoms, 36 k-points, with a search for the band edges): 89 s on 16 vCPUs (AMD EPYC).", "Together these used 26 vCPU-minutes."]}}